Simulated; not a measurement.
{"formula": "Y2Cu2Ga3", "space_group": "Cmcm", "property": "relaxed structure and formation energy", "method": {"name": "r²SCAN", "program": "dft", "known_error": "On alloys and other crystals with few anions or none in our tests, it missed measured formation enthalpies by 0.05 eV per atom and volumes by 1.5% on average. Its competing phases and elements may have used any of our builds. Put on one zero, their energies agreed within 0.13 meV per atom in nine of ten, but about one magnetic run in fifty ended in another state."}, "notes": ["A learned potential took the relaxation's first steps, and DFT finished it. No distortion of lower symmetry was looked for, except any that an order of spins or orbitals brings, so the crystal may be unstable against one.", "The hull is built from a list of measured and predicted phases of these elements, in the same method. Most of those were relaxed by a learned potential and then loosely by DFT, which in a few left the potential's cell as it was.", "In our tests the cohesive energies of 22 transition metals missed by 0.4 eV per atom on average, and a compound carries its elements' errors in proportion.", "The states at the Fermi level are averaged over about 0.1 eV.", "A label such as Y1 counts that element's sites, in the structure's order.", "The formation energy is relative to hcp Y (ferromagnetic in r²SCAN, unlike the real metal; the moments lower that metal by about 40 meV per Y atom), fcc Cu and α-Ga.", "Our list of phases has no other structure of this formula, so none was compared."], "values": {"formation_energy_eV_per_atom": -0.555, "energy_above_hull_meV_per_atom": 34, "cohesive_energy_eV_per_atom": 4.06, "band_gap_eV": 0.0, "states_at_fermi_level_per_eV_per_atom": 0.55, "unenhanced_sommerfeld_coefficient_mJ_per_K2_per_mol_of_atoms": 1.31, "density_g_per_cm3": 6.56, "volume_Å3_per_atom": 18.58, "magnetic_order": "none", "dimensions_of_bonding": 3, "is_polar": false, "nearest_neighbours_Å": {"Ga–Ga": 2.45, "Cu–Ga": 2.48, "Y–Ga": 2.97}, "neighbours": {"Y1": "9 Ga (4 at 3.04, 1 at 3.07 and 4 at 3.21 Å) and 4 Cu at 3.47 Å", "Y2": "6 Ga (2 at 2.97 and 4 at 3.01 Å) and 6 Cu (2 at 3.00 and 4 at 3.06 Å)", "Cu": "4 Ga (1 at 2.48, 2 at 2.53 and 1 at 2.67 Å), 1 Cu at 2.55 Å and 5 Y (1 at 3.00, 2 at 3.06 and 2 at 3.47 Å) [2 more Cu at 3.15 Å]", "Ga1": "6 Cu (4 at 2.53 and 2 at 2.67 Å) and 3 Y (2 at 2.97 and 1 at 3.07 Å)", "Ga2": "2 Ga at 2.45 and 2.47 Å, 1 Cu at 2.48 Å and 6 Y (2 at 3.01, 2 at 3.04 and 2 at 3.21 Å)"}, "shortest_distances_of_other_pairs_Å": {"Y–Y": 3.85}, "lowest_mixture_of_other_formulas": [{"formula": "YGa2", "space_group": "P6/mmm", "share_of_atoms": 0.357, "formation_energy_eV_per_atom": -0.773, "structure_is_from": "the Materials Project"}, {"formula": "YCuGa", "space_group": "Pnma", "share_of_atoms": 0.357, "formation_energy_eV_per_atom": -0.58, "structure_is_from": "Alexandria"}, {"formula": "Y2Cu7Ga3", "space_group": "P2/m", "share_of_atoms": 0.286, "formation_energy_eV_per_atom": -0.37, "structure_is_by_analogy": true}], "energy_above_that_mixture_meV_per_atom": 34}, "structure": {"cell": {"a": 4.2, "b": 18.048, "c": 6.865}, "sites": [["Y", "4c", 0, 0.0537, 0.25], ["Y", "4c", 0, 0.8401, 0.25], ["Cu", "8f", 0, 0.3104, 0.5646], ["Ga", "4c", 0, 0.2238, 0.25], ["Ga", "8f", 0, 0.4378, 0.0704]], "relaxed_in": "r²SCAN", "before_relaxation": {"source": "a calculated one from the Alexandria database", "space_group": "Cmcm", "cell": {"a": 4.223, "b": 18.184, "c": 6.93}, "sites": [["Y", "4c", 0, 0.0535, 0.25], ["Y", "4c", 0, 0.8406, 0.25], ["Cu", "8f", 0, 0.3094, 0.563], ["Ga", "4c", 0, 0.2241, 0.25], ["Ga", "8f", 0, 0.4374, 0.0694]]}}, "notes_on_the_results": {"notes": ["The relaxed crystal is itself among the listed phases, one from Alexandria.", "No lower state came from starting with parallel or opposed spins."]}, "run_times": {"relaxation_and_ground_state": ["The learned potential PET-MAD, first guess at the structure, which DFT may not use (14 atoms): 15 s on 4 vCPUs (Intel Xeon).", "r²SCAN single point, 8 runs (14 atoms): from 14 s (120 k-points, light settings) to 42 s (120 k-points, spin-polarised, light settings) on 4 vCPUs (AMD EPYC), summing to 3.7 min.", "r²SCAN single point, 3 runs: from 13 s (14 atoms, 360 k-points) to 34 s (28 atoms, 60 k-points, spin-polarised, light settings) on 16 vCPUs (AMD EPYC), summing to 78 s.", "r²SCAN relaxation, 2 runs (14 atoms): 14 s (162 k-points, 5 steps) and 18 s (360 k-points, 3 steps) on 16 vCPUs (AMD EPYC).", "r²SCAN single point with band energies (14 atoms, 200 k-points, bands at 168 k-points): 25 s on 16 vCPUs (AMD EPYC).", "Together these used 52 vCPU-minutes."]}}